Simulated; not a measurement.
{"formula": "K2PbHfTe4", "space_group": "P2/m", "property": "refractive index and optical absorption", "method": {"name": "r²SCAN+rVV10 by independent particles, moved to HSE06's gap, without excitons, local fields, phonons or spin–orbit coupling", "program": "dft", "known_error": "In our tests on 54 crystals with direct gaps over 1.2 eV, it missed the refractive index measured below the gap by 3% on average, while Abbe numbers were about a quarter too high, and absorption near the edge was often only half the measured."}, "notes": ["If p, d or f levels of Pb and Te form a band edge, spin–orbit coupling mixes them, which can brighten a weak or forbidden transition, though not one that parity forbids, and can shrink the spread between polarisations.", "The onsets share the error of HSE06's gap. In our tests on 56 compounds of Tl, Pb or Bi, HSE06 without spin–orbit coupling missed the measured gap by 0.5 eV on average, and was usually too wide.", "Coordinates of k are in the reciprocal axes of the conventional cell.", "The remaining notes are on the crystal's structure and ground state.", "Without spin–orbit coupling, the gap in r²SCAN+rVV10 of a compound of Pb, Bi or Po can be far wider than the real one, as it is in PbTe and Bi₂Te₃.", "With spin–orbit coupling a gap in r²SCAN+rVV10 is usually too narrow, so it needn't be nearer the real one than the gap without."], "caution": "Some of these results are doubtful; see the notes after them.", "structure": {"cell": {"a": 7.876, "b": 4.367, "c": 8.367, "beta": 106.51}, "sites": [["K", "1a", 0, 0, 0], ["K", "1e", 0.5, 0.5, 0], ["Pb", "1f", 0, 0.5, 0.5], ["Hf", "1g", 0.5, 0, 0.5], ["Te", "2m", 0.2662, 0, 0.7103], ["Te", "2n", 0.2885, 0.5, 0.2995]], "relaxed_in": "r²SCAN+rVV10", "starting_structure": "a calculated one from the Alexandria database"}, "values": {"refractive_index_at_long_wavelengths": 3.01, "electronic_permittivity": 9.03, "refractive_index_at_589_nm": 4.3, "refractive_index_at_589_nm_by_polarisation": {"nearly perpendicular to the ab plane": 2.95, "along b": 3.93, "at 3° from a": 5.61}, "birefringence_at_long_wavelengths": 0.589, "birefringence_at_589_nm": 2.658, "abbe_number": null, "onset_of_direct_absorption_at_1_per_μm_eV": 1.26, "onset_above_band_gap_eV": 0.4, "onset_of_direct_absorption_at_10_per_μm_eV": 2.08, "direct_absorption_at_589_nm_per_μm": 12, "efficiency_of_an_ideal_solar_cell_0.5_μm_thick_by_direct_absorption_percent": 19.9}, "ground_state": {"method": "r²SCAN+rVV10", "program": "dft", "energy_above_hull_meV_per_atom": 6, "magnetic_order": "none"}, "notes_on_the_results": {"notes": ["Every transition is moved up by 0.31 eV, which makes the least direct gap 0.96 eV, as in HSE06. The band gap in HSE06 is 0.86 eV, and without phonons nothing is absorbed between the two.", "The transition across r²SCAN+rVV10's least direct gap, at the zone-boundary point k = (0.5, 0, 0), is weak: its Kane energy 2|p|²/m is 0.06 eV, as a mean over polarisations. The first transition at that point whose mean Kane energy is 1 eV or more lies 1.04 eV higher.", "Some polarisation reaches 1 per μm at 1.24 eV, and at 2.01 eV all of them do, a spread of 0.77 eV. The first polarisation lies along b and the last nearly perpendicular to the ab plane, 90° apart.", "Up to 8 eV, the mean ε₂, smoothed by 0.1 eV, has peaks of 1.6 at 1.5 eV, 13 at 2.3 eV and 12 at 4.6 eV.", "Light of 589 nm lies above the direct gap, so the index there is the real part of a complex one, which we haven't tested and which can change fast with the wavelength. The mean index doesn't rise from 656 nm to 486, where it is 3.65 and 2.76, so it has no Abbe number.", "Sunlight (AM1.5G) offers 52.2 mA/cm² above the band gap of 0.86 eV, of which a film 500 nm thick on a mirror, with no reflection at its front, absorbs 38.3 by direct transitions. With only the radiative loss of a perfect absorber with that gap, a film's efficiency would be 19.9%.", "Spin–orbit coupling, which is left out, narrows the least direct gap by 0.15 eV, and may move the onsets by as much."]}, "run_times": {"this_property": ["HSE06 single point with band energies (8 atoms, 54 k-points, bands at 6 k-points): 13 s on 16 vCPUs (AMD EPYC).", "r²SCAN+rVV10 single point with independent-particle optics (8 atoms, 120 k-points, 60-point k-mesh for the optics, 114 bands, k·p interpolation between the k-points): 1.7 min on 4 vCPUs (Intel Xeon).", "r²SCAN+rVV10 single point with independent-particle optics (8 atoms, 120 k-points, 1 k-point for the optics, 19 empty bands): 58 s on 4 vCPUs (Intel Xeon).", "Together these used 14 vCPU-minutes."]}}